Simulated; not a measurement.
{"formula": "WB4", "space_group": "P6_3/mmc", "property": "surface energy and work function", "of": {"face": "(0 0 0 1)", "termination": "B, with B at 0.72 Å and W at 2.24 Å beneath it as cut"}, "method": {"name": "r²SCAN on a slab", "program": "dft", "known_error": "In our r²SCAN tests, work functions were 0.2 eV too low on average and up to 0.7 (37 faces of 16 crystals), and five elements' mean surface energies within 21% of measurement; compounds' are untested."}, "notes": ["The surface stress is rough: in our test on one face of a metal, it went from 0.8 to 1.9 N/m with the mesh and the thickness.", "The cut breaks 66.3 B–B (1.72 to 1.98 Å) bonds per nm², for the two new faces together.", "The slab is bare and stoichiometric. A learned potential (PET-OMat) chose its cut and starting positions, from which r²SCAN relaxed it. A reconstruction may have been missed, and no other thickness was tried.", "The values leave out spin–orbit coupling."], "caution": "The crystal's structure or ground state is in some doubt; see the notes after the results.", "values": {"surface_energy_J_per_m2": 4.29, "work_function_eV": 4.87, "tensile_surface_stress_averaged_over_directions_N_per_m": 2.4, "outer_atoms_move_out_from_slab_middle_A": {"B": -0.14}}, "structure": {"cell": {"a": 2.951, "c": 10.953}, "sites": [["W", "2c", "1/3", "2/3", 0.25], ["B", "4f", "1/3", "2/3", 0.0458], ["B", "4f", "1/3", "2/3", 0.6112]], "relaxed_in": "r²SCAN", "starting_structure": "a calculated one from the Open Quantum Materials Database", "slab": {"atoms": 10, "thickness_A": 11.0, "surface_cell": {"a": 2.95, "b": 2.95, "gamma": 120.0}}}, "ground_state": {"method": "r²SCAN", "program": "dft", "energy_above_hull_meV_per_atom": 8, "magnetic_order": "none"}, "notes_on_the_results": {"notes": ["The remaining notes are on the crystal's structure and ground state.", "Learned potentials relaxed some other structures of this formula and put them higher, and DFT didn't calculate them, so one may still be lower."]}, "run_times": {"this_property": ["The learned potential PET-OMat, first guess at the structure, which DFT may not use (10 atoms): 11 s on 4 vCPUs (Intel Xeon).", "The learned potential PET-OMat, screening and relaxations of candidate slabs, 3 runs (at most 112 atoms): from 26 s (1 face) to 3.3 min (14 faces) on 16 vCPUs, summing to 5.6 min.", "r²SCAN relaxation in a fixed cell, 2 runs (50 atoms, 52 k-points, cell with vacuum): 40 s (6 steps) and 62 s (7 steps) on 16 vCPUs (Intel Xeon).", "r²SCAN relaxation in a fixed cell (10 atoms, 169 k-points, cell with vacuum, 6 steps): 8 s on 4 vCPUs (Intel Xeon Platinum 8488C).", "r²SCAN single point, 2 runs (50 atoms, 95 k-points, cell with vacuum): 3 to 4 s each on one H100 GPU.", "r²SCAN single point, 4 runs (10 atoms): from 6 s (2,166 k-points) to 62 s (2,565 k-points) on 4 vCPUs, summing to 1.8 min.", "Together these used 2.1 vCPU-hours and 8 s of an H100.", "These runs were for 3 cuts of its faces together."]}}